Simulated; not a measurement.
{"formula": "K3LiSi4", "space_group": "Pnma", "property": "lattice thermal conductivity", "of": {"temperature_K": 300}, "method": {"name": "the phonons' Boltzmann equation with three-phonon, four-phonon and isotope scattering, and wave-like tunnelling between branches, on forces from r²SCAN", "program": "The DFT code, phono3py 4.13 and FourPhonon 1.3, with our own scripts for the force constants", "known_error": "In our test of r²SCAN near 300 K on 7 crystals with such strongly damped phonons, it was typically a factor of 1.4 from the measured value, and mostly too low."}, "notes": ["The crystal is taken as perfectly ordered, and any mixing of its elements on one kind of site, as in a solid solution, would usually lower the conductivity, and greatly if their masses differ widely.", "The conductivity is a mean over directions, for the perfect lattice as it is at 0 K, whether or not that survives to this temperature.", "The force constants were fitted to the forces in 46 randomly displaced supercells, with Born charges found by perturbation theory with r²SCAN.", "The strongest bonds set the cubic forces' share, which says little of a loosely held atom.", "The carriers' medians are weighted by the heat that each mode carries, and that of the free path needn't be the product of the other two. These medians follow whichever modes still carry the heat, so more scattering can raise them.", "Branches are counted from the lowest at each wavevector.", "The phonons' mesh has 175 wavevectors, and a listed mode's share of the heat is that of all its equivalent wavevectors together. The modes nearest Γ also stand for the longer waves that the mesh misses, so their shares, and those of the lowest frequencies, depend on the mesh.", "Tunnelling between branches is in the conductivity, and is left out of the shares of the heat and of the medians.", "An element's sites are numbered in the order in which the structure lists them.", "Wavevectors q are in the reciprocal axes of the conventional cell.", "The remaining notes are on the crystal's structure and ground state.", "The gap in r²SCAN is typically 20 to 30% too narrow, by our tests."], "caution": "Some of these results are doubtful; see the notes after them.", "structure": {"cell": {"a": 7.636, "b": 9.715, "c": 12.281}, "sites": [["K", "4c", 0.1529, 0.25, 0.4006], ["K", "8d", 0.1559, 0.054, 0.6933], ["Li", "4a", 0, 0, 0], ["Si", "4c", 0.0124, 0.25, 0.916], ["Si", "4c", 0.1387, 0.25, 0.0982], ["Si", "8d", 0.2162, 0.6285, 0.4507]], "relaxed_in": "r²SCAN", "starting_structure": "a calculated one from the Materials Project"}, "values": {"conductivity_W_per_m_K": 0.57, "conductivity_by_axis_W_per_m_K": {"a": 0.59, "b": 0.58, "c": 0.54}, "isotopically_pure_conductivity_W_per_m_K": 0.58, "conductivity_in_100_nm_grains_W_per_m_K": 0.52, "conductivity_by_axis_within_one_100_nm_grain_W_per_m_K": {"a": 0.53, "b": 0.55, "c": 0.48}, "frequency_below_which_heat_is_carried_in_100_nm_grains_cm-1": {"50%": 36, "90%": 104}, "percent_of_heat_by_the_lowest_three_branches_in_100_nm_grains": 51, "lattice_thermal_diffusivity_mm2_per_s": 0.43, "isochoric_heat_capacity_MJ_per_m3_K": 1.32, "heat_carriers": {"median_free_path_nm": 8.4, "median_speed_km_per_s": 2.1, "median_lifetime_ps": 3.3, "percent_of_heat_capacity_that_carries_half_the_heat": 0.59}, "frequency_below_which_heat_is_carried_cm-1": {"50%": 35, "90%": 96}, "percent_of_heat_by_frequency_cm-1": {"0 to 20": 16, "20 to 40": 42, "40 to 60": 19, "60 to 80": 8, "80 to 100": 5, "100 to 120": 4, "120 to 140": 2, "over 140": 4}, "percent_of_heat_by_branch": {"1": 16, "2": 22, "3": 17, "4": 13, "5": 6, "6": 3, "7 to 96": 23}, "modes_that_carry_the_most_heat": [{"branch": 4, "at": "q = (1/7, 0, 1/5)", "equivalent_wavevectors": 4, "frequency_cm-1": 35, "speed_km_per_s": 3.9, "lifetime_ps": 6.8, "percent_of_heat": 4.5}, {"branch": 2, "at": "q = (0, 0, 1/5)", "equivalent_wavevectors": 2, "frequency_cm-1": 13, "speed_km_per_s": 2.4, "lifetime_ps": 36, "percent_of_heat": 4.4}, {"branch": 3, "at": "q = (1/7, 0, 0)", "equivalent_wavevectors": 2, "frequency_cm-1": 28, "speed_km_per_s": 4.4, "lifetime_ps": 8.4, "percent_of_heat": 4.3}, {"branch": 3, "at": "q = (0, 0, 1/5)", "equivalent_wavevectors": 2, "frequency_cm-1": 24, "speed_km_per_s": 4.2, "lifetime_ps": 9.6, "percent_of_heat": 3.7}, {"branch": 2, "at": "q = (1/7, 0, 0)", "equivalent_wavevectors": 2, "frequency_cm-1": 15, "speed_km_per_s": 2.3, "lifetime_ps": 24, "percent_of_heat": 3.4}, {"branch": 4, "at": "q = (1/7, 1/5, 1/5)", "equivalent_wavevectors": 8, "frequency_cm-1": 42, "speed_km_per_s": 3.1, "lifetime_ps": 3.1, "percent_of_heat": 2.4}, {"branch": 3, "at": "q = (0, 1/5, 0)", "equivalent_wavevectors": 2, "frequency_cm-1": 30, "speed_km_per_s": 4.1, "lifetime_ps": 4.7, "percent_of_heat": 2.3}, {"branch": 2, "at": "q = (1/7, 0, 1/5)", "equivalent_wavevectors": 4, "frequency_cm-1": 21, "speed_km_per_s": 2.5, "lifetime_ps": 8.6, "percent_of_heat": 2.3}], "heat_capacity_weighted_anharmonic_linewidth_percent_of_frequency": 4.9, "cubic_forces_at_classical_thermal_displacements_percent_of_harmonic": 23, "four_phonon_percent_of_heat_carrying_phonons_scattering": 11, "tunnelling_percent_of_conductivity": 35}, "ground_state": {"method": "r²SCAN", "program": "dft", "energy_above_hull_meV_per_atom": 4, "magnetic_order": "none"}, "notes_on_the_results": {"notes": ["The conductivity would be 9% higher without four-phonon scattering, and unchanged in the relaxation-time approximation.", "Our own correction for the longest sound waves, which phono3py's mesh samples poorly, gives 11% of the conductivity.", "The grains' walls are taken to scatter every phonon. The conductivity in grains includes 0.20 W/(m K) of tunnelling, which was calculated again with the walls' scattering added to the modes' widths. The values by axis within one grain include tunnelling.", "Tunnelling isn't calculated again for the mean values without four-phonon scattering and with one isotope of each element, but is held at 0.20 W/(m K).", "By the fitted force constants, the lowest optical mode at Γ is 28 cm⁻¹, moving the atoms mostly along b, with 53% of its kinetic energy on K (45% on K2) and 43% on Si (23% on Si3); and the lowest mode of the waves that double the cell, at q = (0, 0, 1/2), is 20 cm⁻¹, moving the atoms mostly along b, with 53% of its kinetic energy on K (39% on K2 and 14% on K1) and 44% on Si (23% on Si3 and 11% on Si2). Under 40 cm⁻¹ the fit can be off by tens of cm⁻¹, and can hide a weak instability. A mode can be low because its atoms are heavy, so these shares needn't show which atom is held most loosely.", "At 300 K its phonons are strongly damped. Heat then also shifts their frequencies, which is left out, and can change the value by a third or more.", "A separate calculation of its harmonic spectrum, by frozen waves, found no imaginary mode at its own wavevectors."]}, "run_times": {"this_property": ["Drawing of randomly displaced supercells: 3 s on 4 vCPUs (AMD EPYC).", "r²SCAN single point, 50 runs: from 10 s (160 atoms, 1 k-point) to 81 s (160 atoms, 2×2×2 k-mesh) on 16 vCPUs, summing to 19 min.", "r²SCAN DFPT permittivity and Born charges with their ground state (32 atoms, 24 k-points, further k-points of its own for the field's response): 77 s on 16 vCPUs (AMD EPYC).", "phono3py and FourPhonon, phonon Boltzmann transport with three-phonon scattering and randomly sampled four-phonon processes, after a fit of force constants to given forces (32 atoms, 175 three-phonon q-points): 7.3 min on 16 vCPUs (AMD EPYC).", "Together these used 7.3 vCPU-hours."]}}